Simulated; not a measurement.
{"formula": "Sr3Ta4O12F2", "space_group": "R-3m", "property": "lattice thermal conductivity", "of": {"temperature_K": 300}, "method": {"name": "harmonic phonons by finite displacements in r²SCAN", "program": "Our DFT code for the forces and phonopy 4.13 for the interpolation, with our own scripts for the force constants and sums", "known_error": "In our tests of r²SCAN, 11 of 136 crystals with a measured structure had an imaginary mode, and in 7 crystals whose lowest mode was at 20i to 73i cm⁻¹, VASP's lay within 9 cm⁻¹ of it."}, "notes": ["The values leave out spin–orbit coupling.", "The remaining notes are on the crystal's structure and ground state.", "In a wide-gap oxide of Ti, V, Nb, Ta, Mo or W, the gap in r²SCAN is typically 0 to 15% below the measured edge of absorption, by our tests."], "caution": "Some of these results are doubtful; see the notes after them.", "values": {"conductivity_W_per_m_K": null}, "structure": {"cell": {"a": 7.529, "c": 18.01}, "sites": [["Sr", "9d", 0.5, 0, 0.5], ["Ta", "3b", 0, 0, 0.5], ["Ta", "9e", 0.5, 0, 0], ["O", "18h", 0.121, 0.879, 0.6892], ["O", "18h", 0.1277, 0.8723, 0.4404], ["F", "6c", 0, 0, 0.1238]], "relaxed_in": "r²SCAN", "starting_structure": "a calculated one from the Materials Project"}, "ground_state": {"method": "r²SCAN", "program": "our DFT code", "energy_above_hull_meV_per_atom": 23, "magnetic_order": "none"}, "notes_on_the_results": {"notes": ["No conductivity was calculated, since the Boltzmann equation needs every phonon to be real.", "There are imaginary modes at 2 of the 4 wavevectors that were calculated. The lowest calculated mode is 19i cm⁻¹ at Γ. It has 96% of its kinetic energy on Ta, and moves the atoms mostly perpendicular to c. Ta moves furthest. So the crystal would probably distort at 0 K, unless zero-point motion prevents it. Heat can make such a structure stable, which harmonic phonons can't show."]}, "run_times": {"this_property": ["Our DFT code, r²SCAN single point (21 atoms, 4×4×4 k-mesh): 16 s on 4 vCPUs (AMD EPYC).", "Our DFT code, r²SCAN single point, 65 runs: from 11 s (21 atoms, 4×4×4 k-mesh) to 32 s (42 atoms, 32 k-points) on 16 vCPUs, summing to 24 min.", "Our DFT code, r²SCAN DFPT permittivity and Born charges with their ground state (21 atoms, 3×3×3 k-mesh, further k-points of its own for the field's response): 48 s on 4 vCPUs (Intel Xeon 6975P-C).", "phonopy, phonon spectrum and thermal properties from given force constants (21 atoms): 5 s on 4 vCPUs (Intel Xeon).", "phonopy, phonon density of states from given force constants (21 atoms): 2 s on 4 vCPUs (Intel Xeon).", "Together these used 6.6 vCPU-hours."]}}